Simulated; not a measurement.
{"property": "formation energy and charge levels of a defect in a 2D semiconductor or insulator", "host": "monolayer WSe₂ (2H)", "formula": "WSe2", "defect": "Co on a site of W beside a vacancy on a site of Se", "symbol": "Co_W–v_Se", "series": ["Atoms on a site of W, beside a vacancy on a site of Se, in monolayer WSe₂, with what is put in changing", "Monolayers with Co on the site of a cation beside a vacancy on the site of an anion, with the host changing"], "method": "Plane-wave PAW DFT in our DFT code, on a free-standing monolayer that repeats only in its plane, with no symmetry and no vibrations. r²SCAN+rVV10 made 103 rough relaxations in a cell of 48 sites at one k-point, from different sites, remade bonds, random moves and net spins, and from the lowest neutral shapes among 120 relaxations in the learned potential PET-MAD and in another. r²SCAN+rVV10 relaxed the lowest few at each charge in the main cell of 108 sites at Γ, and HSE06, which has no dispersion here, relaxed the lowest few of those, and each charge's shape at the next. r²SCAN+rVV10 also tried HSE06's lowest. rev-vdW-DF2 relaxed only r²SCAN+rVV10's lowest, or failing that HSE06's. Each of these three functionals has its own lattice, which is held. Forces were brought under 0.025 eV/Å. The charges from −2 to +2 were tried. The screened hybrid is a single point on HSE06's structure. It is r²SCAN with a share of exact exchange that follows the sheet's calculated screening, from 6% at short range to 100% at long range. Spin–orbit coupling is only in the values that name it, which are single points with any moment along the normal. Each listed charge's lowest state in the main cell was tested by our DFT code's search for lower electronic states. A charged cell is corrected to a lone defect by our own form of the dielectric-slab correction (after Komsa and others, Phys. Rev. X 4, 031044), with r²SCAN+rVV10's static polarisabilities and the far atoms' potentials.", "lab_check_and_known_error": "This kind missed its lab check for levels, sites and ionisation energies, and passed it for the type of doping. The levels were measured by tunnelling in Mo and W dichalcogenides on substrates, while these sheets are free, and are themselves uncertain by 0.1 to 0.35 eV. With spin–orbit shifts added, HSE06's one-electron levels missed 21 measured depths by 0.30 eV on average (14% of the gap, against a mark of 10%), mostly by being shallower, and ordered 87% of clearly different pairs rightly. Its charge transition levels missed 12 by 0.29 eV (15%), the screened hybrid's by 0.27 (14%), and both ordered only 55% rightly. HSE06 had the measured type of doping in 24 of 26 cases, and the site, shape or spin in 10 of 14, some of them measured on thicker crystals, and two hosts' ionisation energies missed by 3% on average. Before doubtful measurements were set aside those were 25 of 29, 10 of 15 and, for three hosts, 6%. No formation energy was checked against a measurement. In r²SCAN+rVV10, and mostly in Mo and W dichalcogenides, a cell about twice as large moved formation energies and levels by 0.02 eV on average (under 1% of the mean energy or gap), though a shallow carrier's can move by 0.2. In that functional VASP repeated 49 formation energies to 0.02 eV on average (0.7% of their mean size), and 99 levels to under 0.01 eV (0.3% of the gap). In 59 cases from across this kind, a search with three times the starts found an HSE06 state that was over 0.1 eV lower (4% of a typical gap) at 10 of 195 charges, by up to 0.85 eV, though at none in a Mo or W dichalcogenide.", "definitions": "A defect counts as named while its guests stay near their sites and no other atom leaves its own by most of a bond. Other defects of the same atoms, such as swaps, weren't searched in full. Charge transition levels are thermodynamic, between the lowest shapes and spins found at each charge, and include the weakly screened energy of charging a sheet in vacuum. Of the band gaps, only the screened hybrid's and G₀W₀'s have that energy too, so a level just beyond another method's edge (a negative depth) can be inside a free sheet's gap. The screened hybrid's depths can be a few tenths of an eV too large, as its gap is mostly wider than G₀W₀'s and lacks spin–orbit coupling. A substrate or a dielectric would narrow the gap, and make donors and acceptors shallower. A carrier spreads over the cell if its mean weight on the outer half of the atoms is over 60% of that on all. A charge that is only such a carrier isn't counted, and a method that doesn't hold a charge has no value for its levels. A defect that is positive at mid-gap acts as a donor, and one that is negative as an acceptor, while a neutral one may still be a deep trap. There two charges are given where a level lies within 0.1 eV, and a neutral defect's spread carrier counts as given up. The screening length is 2π times the in-plane polarisability. One-electron levels are Kohn–Sham eigenvalues above that method's valence band, aligned by the far atoms with no charge correction. They're among the ten bands on either side of the last filled one, less those that spread over the cell. Without spin or spin–orbit coupling each holds two electrons. HSE06's solid reservoirs have r²SCAN+rVV10's cells, which are scaled to its own minimum unless they hold layers, chains or molecules. In a limit that is rich in one of the host's elements, the monolayer sets the other's, and no further compound is considered. A method in which the monolayer is unstable against its elements has no such limits. Heights count from the bent sheet, and nearest atoms are in Å from the defect's middle, with z along the normal. Moments are Hirshfeld's. A small v is a vacancy.", "notes": ["The functionals differ over magnetic metals, and HSE06 suits them least, so formation energies from metallic Co are less sure, though the levels don't rest on that. In HSE06, r²SCAN+rVV10 and rev-vdW-DF2 that metal has 2.0, 1.7 and 1.6 μB, and a cohesion of 3.2, 4.9 and 5.2 eV an atom.", "Co_W–v_Se(+1) has opposed moments in HSE06, which favours them, so it may be a broken-symmetry stand-in for the true spin state. Its largest moment is 0.8 μB there, and 0.0 in r²SCAN+rVV10.", "In r²SCAN+rVV10 the level to the charge +2 lies well inside the valence band, and isn't listed.", "In HSE06 the charge -2 is stable over less than 0.15 eV, which is within the method's error."], "host_values": {"lattice_constants_Å": {"HSE06": [3.287], "r²SCAN+rVV10": [3.299], "rev-vdW-DF2": [3.304]}, "bonds_in_HSE06_Å": {"W–Se": [2.52]}, "band_gap_eV": {"HSE06": 2.08, "screened hybrid": 2.58, "r²SCAN+rVV10": 1.7, "rev-vdW-DF2": 1.6, "r²SCAN+rVV10 with spin–orbit coupling": 1.41, "G₀W₀ from r²SCAN, on HSE06's structure": 2.35}, "valence_band_from_the_vacuum_eV": {"HSE06": -5.47, "screened hybrid": -5.77, "r²SCAN+rVV10": -5.34, "rev-vdW-DF2": -5.31, "r²SCAN+rVV10 with spin–orbit coupling": -5.09}, "static_screening_length_in_r²SCAN+rVV10_Å": 44.1, "formation_energy_eV_per_formula_unit": {"HSE06": -1.94, "r²SCAN+rVV10": -1.62, "rev-vdW-DF2": -1.48}}, "formation_energy_when_neutral_eV": {"from hcp Co, bcc W and solid Se (P3_121)": {"HSE06": 4.89, "r²SCAN+rVV10": 4.56, "rev-vdW-DF2": 4.2}, "on the two limits": "They are lower bounds, since a guest's own compounds with the host's elements may form first, which can raise them by several eV.", "W-rich, with Co from hcp Co": {"HSE06": 3.92, "r²SCAN+rVV10": 3.75, "rev-vdW-DF2": 3.46}, "Se-rich, with Co from hcp Co": {"HSE06": 2.95, "r²SCAN+rVV10": 2.94, "rev-vdW-DF2": 2.72}}, "energy_to_part_it_into_its_two_neutral_defects_eV": {"HSE06": 1.33, "r²SCAN+rVV10": 1.49, "rev-vdW-DF2": 1.47}, "charge_with_the_Fermi_level_at_mid_gap": {"HSE06": "0", "screened hybrid": "0", "r²SCAN+rVV10": "0", "rev-vdW-DF2": "0"}, "charges_stable_within_the_gap": {"HSE06": [1, 0, -1, -2], "screened hybrid": [1, 0, -1, -2]}, "charge_transition_levels": [{"transition": "(+1/0)", "from_the_vacuum_eV": {"HSE06": -5.18, "screened hybrid": -5.19, "r²SCAN+rVV10": -5.15, "rev-vdW-DF2": -5.09, "r²SCAN+rVV10 with spin–orbit coupling": -5.12}, "above_the_valence_band_eV": {"HSE06": 0.29, "screened hybrid": 0.57, "r²SCAN+rVV10": 0.19, "rev-vdW-DF2": 0.22, "r²SCAN+rVV10 with spin–orbit coupling": -0.03}, "below_the_conduction_band_eV": {"HSE06": 1.79, "screened hybrid": 2.0, "r²SCAN+rVV10": 1.51, "rev-vdW-DF2": 1.38, "r²SCAN+rVV10 with spin–orbit coupling": 1.44}}, {"transition": "(0/-1)", "from_the_vacuum_eV": {"HSE06": -4.24, "screened hybrid": -4.23, "r²SCAN+rVV10": -4.24, "rev-vdW-DF2": -4.13, "r²SCAN+rVV10 with spin–orbit coupling": -4.24}, "above_the_valence_band_eV": {"HSE06": 1.23, "screened hybrid": 1.54, "r²SCAN+rVV10": 1.11, "rev-vdW-DF2": 1.18, "r²SCAN+rVV10 with spin–orbit coupling": 0.85}, "below_the_conduction_band_eV": {"HSE06": 0.84, "screened hybrid": 1.04, "r²SCAN+rVV10": 0.59, "rev-vdW-DF2": 0.42, "r²SCAN+rVV10 with spin–orbit coupling": 0.56}}, {"transition": "(-1/-2)", "from_the_vacuum_eV": {"HSE06": -3.42, "screened hybrid": -3.46, "r²SCAN+rVV10": -3.47, "rev-vdW-DF2": -3.43, "r²SCAN+rVV10 with spin–orbit coupling": -3.45}, "above_the_valence_band_eV": {"HSE06": 2.05, "screened hybrid": 2.31, "r²SCAN+rVV10": 1.87, "rev-vdW-DF2": 1.88, "r²SCAN+rVV10 with spin–orbit coupling": 1.64}, "below_the_conduction_band_eV": {"HSE06": 0.02, "screened hybrid": 0.27, "r²SCAN+rVV10": -0.17, "rev-vdW-DF2": -0.28, "r²SCAN+rVV10 with spin–orbit coupling": -0.22}}], "agreement_of_the_methods": "HSE06, r²SCAN+rVV10 and rev-vdW-DF2 agree on the sign of the formation energy from the elements, and span 0.69 eV, or 14% of the largest. HSE06, screened hybrid, r²SCAN+rVV10 and rev-vdW-DF2 agree on its charge at mid-gap. From the vacuum, the 4 functionals' (+1/0) levels span 0.10 eV, or 5% of HSE06's gap. From the vacuum, the 4 functionals' (0/-1) levels span 0.11 eV, or 5% of HSE06's gap. From the vacuum, the 4 functionals' (-1/-2) levels span 0.05 eV, or 2% of HSE06's gap.", "states": [{"charge": 1, "method": "HSE06", "net_spin_μB": 0, "structure": "One Co lies 0.15 Å along the normal and 0.37 Å sideways from a site of W, with 5 Se at 2.34 (×2), 2.37 (×2) and 2.48 Å and 4 W at 3.01 (×2), 3.30 and 3.34 Å. A site of Se is empty, and around it W–W is 3.14 Å, against 3.29 Å in the perfect sheet. The two sites are 2.52 Å apart.", "largest_moments_μB": ["Co 0.85", "W -0.37", "W 0.36", "W -0.23", "W -0.20", "Se -0.09", "Se -0.06"], "Bader_charges_e": ["Co +0.42"], "one_electron_levels_in_the_gap_eV": {"HSE06": ["0.89: up, empty, 61% on W, 34% on Se, 5% on Co", "1.11: up, empty, 53% on W, 36% on Se, 10% on Co", "1.31: up, empty, 62% on W, 32% on Se, 7% on Co", "1.87: up, empty, 52% on W, 36% on Se, 13% on Co", "1.96: up, empty, 46% on Se, 30% on W, 24% on Co", "0.95: down, empty, 58% on W, 33% on Se, 9% on Co", "1.30: down, empty, 60% on W, 31% on Se, 9% on Co", "1.87: down, empty, 72% on W, 24% on Se", "2.05: down, empty, 55% on W, 34% on Se, 11% on Co"], "r²SCAN+rVV10 with spin–orbit coupling": ["0.38 (×2): empty", "0.71 (×2): empty", "0.81 (×2): empty", "1.27 (×2): empty", "1.33 (×2): empty"]}, "charge_correction_eV": 0.72, "nearest_atoms": ["Co 0.01 -1.13 -0.21", "Se -0.01 0.98 -1.52", "Se -1.57 -1.63 1.49", "Se 1.56 -1.64 1.49", "Se 1.66 -1.77 -1.74", "Se -1.67 -1.76 -1.74", "W 1.56 2.21 -0.12", "W -1.58 2.22 -0.13", "W 1.66 -3.64 -0.06", "W -1.67 -3.64 -0.06", "Se 3.13 1.15 1.57", "Se -3.14 1.15 1.57", "Se 1.58 3.97 1.65", "Se -1.59 3.97 1.65", "W 3.29 -0.78 -0.08", "W -3.31 -0.78 -0.08", "Se -0.01 -4.60 -1.70", "Se -0.01 -4.55 1.62"], "next_states_found": [{"higher_by_eV": {"HSE06": 0.06}, "net_spin_μB": 0, "structure": "One Se lies 1.34 Å sideways from a site of W, with 1 Co at 2.18 Å and 2 W at 2.35 Å. From it, that site's other neighbours are 4 Se at 3.32 Å. One Co lies 0.84 Å sideways from a site of W, with 5 Se at 2.18 and 2.33 (×4) Å and 4 W at 2.72 (×2) and 3.43 (×2) Å. A site of Se is empty, and around it W–W is 2.98 Å, against 3.29 Å in the perfect sheet. A site of Se is empty, and around it W–W is 2.98 Å, against 3.29 Å in the perfect sheet."}, {"higher_by_eV": {"HSE06": 0.18}, "net_spin_μB": 2, "structure": "One Co lies 0.15 Å along the normal and 0.43 Å sideways from a site of W, with 5 Se at 2.35 (×3), 2.37 and 2.48 Å and 4 W at 2.97 (×2) and 3.35 (×2) Å. A site of Se is empty, and around it W–W is 3.32 Å, against 3.29 Å in the perfect sheet. The two sites are 2.52 Å apart."}]}, {"charge": 0, "method": "HSE06", "net_spin_μB": 1, "structure": "One Co lies 0.16 Å along the normal and 0.48 Å sideways from a site of W, with 5 Se at 2.34 (×4) and 2.48 Å and 4 W at 2.93 (×2) and 3.37 (×2) Å. A site of Se is empty, and around it W–W is 3.17 Å, against 3.29 Å in the perfect sheet. The two sites are 2.52 Å apart.", "largest_moments_μB": ["Co 0.82", "W 0.24", "W 0.23", "W -0.20", "W -0.20", "W 0.12", "W 0.12"], "Bader_charges_e": ["Co +0.43"], "one_electron_levels_in_the_gap_eV": {"HSE06": ["0.38: up, filled, 62% on W, 34% on Se", "1.33: up, empty, 53% on W, 34% on Se, 13% on Co", "1.43: up, empty, 61% on W, 34% on Se, 5% on Co", "1.95: up, empty, 73% on W, 24% on Se", "0.11: down, filled, 68% on W, 29% on Se", "1.20: down, empty, 57% on W, 33% on Se, 10% on Co", "1.54: down, empty, 62% on W, 30% on Se, 7% on Co"], "r²SCAN+rVV10 with spin–orbit coupling": ["0.23: filled", "0.65: empty", "0.83: empty", "0.94 (×2): empty", "1.10: empty", "1.33: empty"]}, "nearest_atoms": ["Co 0.00 -1.19 -0.22", "Se 0.00 0.96 -1.45", "Se -1.58 -1.58 1.48", "Se 1.58 -1.58 1.48", "Se 1.69 -1.72 -1.75", "Se -1.69 -1.72 -1.75", "W -1.59 2.22 -0.11", "W 1.59 2.22 -0.11", "W 1.69 -3.58 -0.06", "W -1.69 -3.58 -0.06", "Se 3.17 1.20 1.58", "Se -3.17 1.20 1.58", "Se -1.59 4.01 1.64", "Se 1.59 4.01 1.64", "W 3.33 -0.70 -0.09", "W -3.33 -0.70 -0.09", "Se 0.00 -4.53 -1.70", "Se 0.00 -4.47 1.61"], "next_states_found": [{"higher_by_eV": {"HSE06": 0.2}, "net_spin_μB": 1, "structure": "One Se lies 1.25 Å inwards and 0.46 Å sideways from a site of Se, with 1 Co at 2.24 Å and 2 W at 2.37 Å. One Co lies 0.10 Å along the normal and 0.78 Å sideways from a site of W, with 5 Se at 2.24 and 2.32 (×4) Å and 3 W at 2.73 (×2) and 3.43 Å. A site of Se is empty, and around it W–W is 3.49 Å, against 3.29 Å in the perfect sheet."}, {"higher_by_eV": {"HSE06": 0.24}, "net_spin_μB": 3, "structure": "One Se lies 1.66 Å inwards and 0.33 Å sideways from a site of Se, with 1 Co at 2.26 Å and 2 W at 2.37 Å. One Co lies 0.68 Å sideways from a site of W, with 5 Se at 2.26 and 2.32 (×4) Å and 3 W at 2.77 (×2) and 3.46 Å. A site of Se is empty, and around it W–W is 3.77 Å, against 3.29 Å in the perfect sheet."}]}, {"charge": -1, "method": "HSE06", "net_spin_μB": 0, "structure": "One Se lies 1.19 Å inwards and 0.47 Å sideways from a site of Se, with 1 Co at 2.25 Å and 2 W at 2.38 Å. One Co lies 0.11 Å along the normal and 0.79 Å sideways from a site of W, with 5 Se at 2.25 and 2.31 (×4) Å and 2 W at 2.71 Å. A site of Se is empty, and around it W–W is 3.61 Å, against 3.29 Å in the perfect sheet.", "Bader_charges_e": ["Se -0.62", "Co +0.34"], "one_electron_levels_in_the_gap_eV": {"HSE06": ["0.27: up, filled, 62% on W, 31% on Se, 6% on Co", "0.46: up, filled, 64% on W, 34% on Se", "1.57: up, empty, 70% on W, 29% on Se", "1.99: up, empty, 47% on W, 35% on Se, 18% on Co", "0.27: down, filled, 62% on W, 31% on Se, 6% on Co", "0.46: down, filled, 64% on W, 34% on Se", "1.57: down, empty, 70% on W, 29% on Se", "1.99: down, empty, 47% on W, 35% on Se, 18% on Co"], "r²SCAN+rVV10 with spin–orbit coupling": ["0.15 (×2): filled", "0.31 (×2): filled", "0.87 (×2): empty", "1.27 (×2): empty"]}, "charge_correction_eV": 0.73, "nearest_atoms": ["Se 0.00 0.32 -0.50", "Co 0.00 -1.90 -0.15", "Se 1.62 -2.01 1.50", "Se -1.62 -2.00 1.50", "Se 1.72 -2.08 -1.70", "Se -1.72 -2.08 -1.70", "W -1.81 1.78 0.00", "W 1.81 1.78 0.00", "W 1.73 -3.99 -0.05", "W -1.73 -3.99 -0.05", "Se -1.65 3.62 1.69", "Se 1.65 3.62 1.69", "Se -1.67 3.61 -1.67", "Se 1.67 3.61 -1.67", "Se 3.33 0.78 1.69", "Se -3.33 0.78 1.69", "Se 3.34 0.82 -1.71", "Se -3.34 0.82 -1.71", "Se 0.00 -4.91 -1.68", "W 3.39 -1.03 -0.04", "W -3.39 -1.03 -0.04", "Se 0.00 -4.87 1.60"], "next_states_found": [{"higher_by_eV": {"HSE06": 0.01}, "net_spin_μB": 0, "structure": "One Co lies 0.18 Å along the normal and 0.65 Å sideways from a site of W, with 5 Se at 2.33 (×4) and 2.42 Å and 4 W at 2.79 (×2) and 3.45 (×2) Å. A site of Se is empty, and around it W–W is 3.35 Å, against 3.29 Å in the perfect sheet. The two sites are 2.52 Å apart."}, {"higher_by_eV": {"HSE06": 0.08}, "net_spin_μB": 2, "structure": "One Se lies in the sheet's middle plane, in a hollow, with 1 Co at 2.25 Å and 2 W at 2.35 and 2.39 Å. One Co lies 0.72 Å sideways from a site of W, with 5 Se at 2.25 and 2.32 (×4) Å and 3 W at 2.73, 2.77 and 3.41 Å. A site of Se is empty, and around it W–W is 3.77 Å, against 3.29 Å in the perfect sheet. A site of Se is empty, and around it W–W is 3.77 Å, against 3.29 Å in the perfect sheet."}]}, {"charge": -2, "method": "HSE06", "net_spin_μB": 1, "structure": "One Se lies in the sheet's middle plane, in a hollow, with 1 Co at 2.24 Å and 2 W at 2.37 Å. One Co lies 0.75 Å sideways from a site of W, with 5 Se at 2.24 and 2.31 (×4) Å and 2 W at 2.73 Å. A site of Se is empty, and around it W–W is 3.82 Å, against 3.29 Å in the perfect sheet. A site of Se is empty, and around it W–W is 3.82 Å, against 3.29 Å in the perfect sheet.", "largest_moments_μB": ["W 0.57", "W 0.56", "W -0.10", "W -0.10", "Co -0.08"], "Bader_charges_e": ["Se -0.59", "Co +0.35"], "one_electron_levels_in_the_gap_eV": {"HSE06": ["0.49: up, filled, 65% on W, 30% on Se, 5% on Co", "0.58: up, filled, 63% on W, 34% on Se", "0.65: up, filled, 69% on W, 31% on Se", "0.53: down, filled, 66% on W, 29% on Se, 5% on Co", "0.71: down, filled, 64% on W, 34% on Se"], "r²SCAN+rVV10 with spin–orbit coupling": ["0.32: filled", "0.36: filled", "0.44 (×2): filled", "0.57: filled", "1.32: empty", "1.41: empty"]}, "charge_correction_eV": 2.96, "nearest_atoms": ["Se 0.00 0.36 0.01", "Co 0.00 -1.88 0.00", "Se 1.67 -2.04 1.59", "Se 1.67 -2.04 -1.59", "Se -1.67 -2.04 1.59", "Se -1.67 -2.04 -1.59", "W 1.91 1.77 0.00", "W -1.91 1.77 0.00", "W 1.73 -4.00 0.00", "W -1.73 -4.00 0.00", "Se -1.66 3.58 -1.69", "Se 1.66 3.58 -1.69", "Se -1.66 3.58 1.69", "Se 1.66 3.58 1.69", "Se 3.38 0.76 -1.72", "Se -3.38 0.75 -1.72", "Se 3.38 0.75 1.73", "Se -3.38 0.75 1.73", "W 3.41 -1.06 0.00", "W -3.41 -1.06 0.00", "Se 0.00 -4.90 1.64", "Se 0.00 -4.90 -1.64"], "next_states_found": [{"higher_by_eV": {"HSE06": 0.37}, "net_spin_μB": 3, "structure": "One Se lies in the sheet's middle plane, in a hollow, with 1 Co at 2.29 Å and 2 W at 2.35 and 2.38 Å. One Co lies 0.75 Å sideways from a site of W, with 5 Se at 2.29 and 2.33 (×4) Å and 3 W at 2.75 (×2) and 3.45 Å. A site of Se is empty, and around it W–W is 3.68 Å, against 3.29 Å in the perfect sheet. A site of Se is empty, and around it W–W is 3.68 Å, against 3.29 Å in the perfect sheet."}, {"higher_by_eV": {"HSE06": 0.45}, "net_spin_μB": 3, "structure": "One Co lies 0.14 Å along the normal and 0.44 Å sideways from a site of W, with 5 Se at 2.34 (×4) and 2.61 Å and 4 W at 2.98 (×2), 3.34 and 3.36 Å. A site of Se is empty, and around it W–W is 3.02 Å, against 3.29 Å in the perfect sheet. The two sites are 2.52 Å apart."}]}], "lowest_neutral_shapes_of_the_search": [{"method": "r²SCAN+rVV10, roughly, in the small cell", "above_the_lowest_eV": 0.0, "net_spin_μB": 1, "structure": "One Co lies 0.16 Å along the normal and 0.46 Å sideways from a site of W, with 5 Se at 2.33 (×2), 2.35 (×2) and 2.43 Å and 4 W at 2.92 (×2) and 3.38 (×2) Å. A site of Se is empty, and around it W–W is 3.23 Å, against 3.30 Å in the perfect sheet. The two sites are 2.52 Å apart."}, {"method": "r²SCAN+rVV10, roughly, in the small cell", "above_the_lowest_eV": 0.11, "net_spin_μB": 3, "structure": "One Se lies 1.65 Å inwards and 0.33 Å sideways from a site of Se, with 1 Co at 2.26 Å and 2 W at 2.37 Å. One Co lies 0.68 Å sideways from a site of W, with 5 Se at 2.26 and 2.32 (×4) Å and 2 W at 2.78 Å. A site of Se is empty, and around it W–W is 3.78 Å, against 3.30 Å in the perfect sheet."}, {"method": "r²SCAN+rVV10, roughly, in the small cell", "above_the_lowest_eV": 0.13, "net_spin_μB": 1, "structure": "One Se lies 1.31 Å inwards and 0.47 Å sideways from a site of Se, with 1 Co at 2.23 Å and 2 W at 2.37 Å. One Co lies 0.09 Å along the normal and 0.78 Å sideways from a site of W, with 5 Se at 2.23, 2.31 (×2) and 2.33 (×2) Å and 3 W at 2.72, 2.75 and 3.42 Å. A site of Se is empty, and around it W–W is 3.53 Å, against 3.30 Å in the perfect sheet."}, {"method": "r²SCAN+rVV10, roughly, in the small cell", "above_the_lowest_eV": 0.2, "net_spin_μB": 1, "structure": "One Co lies 0.14 Å along the normal and 0.20 Å sideways from a site of W, with 5 Se at 2.35 (×2), 2.37 (×2) and 2.45 Å and 4 W at 3.15, 3.17, 3.28 and 3.31 Å. A site of Se is empty, and around it W–W is 3.06 Å, against 3.30 Å in the perfect sheet. The two sites are 2.52 Å apart."}], "run_times": ["r²SCAN+rVV10 single point in our DFT code (48 atoms): 18 s on 4 vCPUs (AMD EPYC).", "r²SCAN+rVV10 rough relaxations of the search, up to eight in turn, in our DFT code, 23 runs (47 atoms): 106 to 4,629 s each on 4 vCPUs (AMD EPYC, Intel Xeon).", "relaxations with a learned potential, and not DFT (47 atoms): 9 s on one shared H100.", "relaxations with the learned potential PET-MAD, and not DFT (47 atoms): 86 s on 16 vCPUs (Intel Xeon).", "r²SCAN+rVV10 single point in our DFT code, 6 runs (107 to 108 atoms): 47 to 132 s each on 16 vCPUs (AMD EPYC, Intel Xeon).", "r²SCAN+rVV10 relaxation in our DFT code, 22 runs (107 atoms): 98 to 966 s each on 16 vCPUs (AMD EPYC, AMD EPYC 9755, Intel Xeon, Intel Xeon 6975P-C).", "HSE06 single point in our DFT code (108 atoms): 14 s on one H200.", "HSE06 relaxation in our DFT code, 14 runs (107 atoms): 208 to 6,389 s each on 16 vCPUs (AMD EPYC, AMD EPYC 9755, Intel Xeon).", "HSE06 relaxation in our DFT code, 8 runs (107 atoms): 22 to 41 s each on one H100.", "HSE06 search for a lower electronic state in our DFT code, 6 runs (107 atoms): 57 to 119 s each on one H100.", "r²SCAN+rVV10 search for a lower electronic state in our DFT code, 6 runs (107 atoms): 487 to 745 s each on 16 vCPUs (AMD EPYC, Intel Xeon).", "screened hybrid single point in our DFT code (108 atoms): 36 s on one H200.", "screened hybrid single point with a search for a lower electronic state in our DFT code, 4 runs (107 atoms): 80 to 214 s each on one H100.", "rev-vdW-DF2 single point in our DFT code (108 atoms): 27 s on 16 vCPUs (AMD EPYC).", "rev-vdW-DF2 relaxation with a search for a lower electronic state in our DFT code, 4 runs (107 atoms): 71 to 366 s each on 16 vCPUs (AMD EPYC, Intel Xeon).", "r²SCAN+rVV10 spin–orbit single point in our DFT code (108 atoms): 15 s on one H200.", "r²SCAN+rVV10 spin–orbit single point with a search for a lower electronic state in our DFT code, 4 runs (107 atoms): 33 to 72 s each on one H100."]}